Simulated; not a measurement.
{"formula": "Ca4GeP4", "space_group": "P4_2/nmc", "property": "electronic permittivity and Born charges", "method": {"name": "HSE06 perturbation theory, with the ions held, on the structure from r²SCAN", "program": "dft", "known_error": "In our tests of HSE06 on 19 crystals without moments, the electronic permittivity was typically 2% from the measured one, and at worst 35% too low."}, "notes": ["The structure's stability wasn't tested in HSE06."], "caution": "Some of these results are doubtful; see the notes after them.", "structure": {"origin_choice": 2, "cell": {"a": 8.295, "c": 6.191}, "sites": [["Ca", "8g", 0.25, 0.0184, 0.5696], ["Ge", "2a", 0.75, 0.25, 0.75], ["P", "8g", 0.25, 0.517, 0.0369]], "relaxed_in": "r²SCAN", "starting_structure": "a calculated one from the Alexandria database"}, "values": {"electronic_permittivity": null, "refractive_index": null, "principal_refractive_indices": null, "birefringence": null, "reflectance_below_the_gap": null, "electronic_polarisability_Å3_per_formula_unit": null, "electronic_permittivity_tensor": null, "born_charges_e": null}, "ground_state": {"method": "r²SCAN", "program": "dft", "energy_above_hull_meV_per_atom": 26, "magnetic_order": "none"}, "notes_on_the_results": {"notes": ["The numbers that follow are only as calculated, and are too unsure to count as results. The response to a field didn't converge with the k-points of our usual mesh, and no finer one was run.", "Electronic permittivity ε∞, with the ions held: 7.60 in the plane of a and b and 7.47 along c, with a mean of 7.56. Well below the gap and above the vibrations, the mean gives a refractive index of 2.749, and the birefringence is 0.024, with the lower index for a field along c.", "Born charges in e, as means over directions: Ca +2.33 (principal values +1.98, +2.39 and +2.61), Ge +2.33, P −2.91 (principal values −3.75, −2.74 and −2.24).", "Where the gap without exact exchange is narrow or closed, as it is here, HSE06's electronic permittivity can be far off.", "The remaining notes are on the crystal's structure and ground state.", "The crystal lies 26 meV per atom above another structure of this formula, one built by analogy with a form of Ca₄SiP₄, in space group P-43n.", "In r²SCAN, a gap as narrow as this crystal's is often half the real one, or less."]}, "run_times": {"this_property": ["HSE06 single point (18 atoms, 24 k-points): 24 s on 16 vCPUs (AMD EPYC).", "HSE06 DFPT permittivity and Born charges with their ground state (18 atoms, 24 k-points): 12 min on 32 vCPUs (AMD EPYC).", "Together these used 6.3 vCPU-hours."]}}